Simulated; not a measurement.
{"property": "capture of carriers at a defect's level", "host": "zinc-blende GaP", "formula": "GaP", "space_group": "F-43m", "defect": "Sn on a site of P", "symbol": "Sn_P", "level": "(+1/0)", "series": ["Capture at the levels of Sn_P in zinc-blende GaP", "Capture at the (+1/0) level of Sn_P in zinc-blende GaP, alone and with a neighbouring defect", "Capture at the (+1/0) level of defects on a site of P in zinc-blende GaP", "Capture at the (+1/0) level of Sn on an anion's site, in several hosts"], "method": "Every value is calculated by DFT, and not measured, in our plane-wave PAW DFT code. Each is under its method's name: the screened hybrid HSE06; DD-r²SCAN, which is r²SCAN with a share of 1/ε∞ = 0.107 of unscreened exact exchange; the middle-range hybrid HISS; or plain r²SCAN, whose gap is too narrow. The cell has 216 sites, on r²SCAN's lattice, with one mean-value k-point and smooth cutoffs centred on 300 eV (HSE06 and HISS) and 360 eV (DD-r²SCAN and r²SCAN). Each charge's start came from a search of many sites, shapes and spins in r²SCAN and HSE06. HSE06 relaxed those starts. To find two states that a downhill path joins, one charge's structure is then given the other charge and relaxed. Each method relaxed both states at those spins, and followed each along the line through the minima, with closed shells kept unpolarised. Lower electronic states were searched for at both minima's structures, and not at the other points. The points take a looser SCF tolerance than the default, which moved a test's energy by under 0.2 meV. Where the carrier leaves its orbital on the defect, the difference of the two curves is extended as a straight line. Levels have Kumagai and Oba's correction (Phys. Rev. B 89, 195205), and count from that method's own band edges. The ions beyond the cell are added, as a second vibration that a point charge displaces, to the relaxation energies, Huang–Rhys factors, light, barriers and cross-sections. Cross-sections follow Alkauskas, Yan and Van de Walle (Phys. Rev. B 90, 075202), on each method's anharmonic curves. All take HSE06's electron–phonon coupling with the bands within 26 meV of the edge, uncorrected for the cell's charge, and a point charge's Sommerfeld factor at HSE06's harmonic mean mass. That analysis is by our own code. There is no spin–orbit coupling, dispersion term, vibrational entropy or narrowing of the gap by vibrations.", "lab_check": {"result": "This kind missed most of the marks that were set before it was compared with measurements. Only its levels passed. The figures are HSE06's, mostly for Si, Ge and GaN, and no gate oxide or silicon nitride was checked.", "levels": "Passed in HSE06 and DD-r²SCAN, and missed in the other two. 55 of 57 were found, and missed by 0.13 eV on average (10% of the gap), and by up to 0.67. DD-r²SCAN's missed by 0.13, HISS's by 0.18 and r²SCAN's by 0.28. Differences within a host missed by 0.14 eV, which is 90% of their mean size, though those over 0.2 eV had the right sign in 93% of pairs. The only three in oxides (Ga₂O₃ and ZnO) were all about 0.4 eV too shallow (34 to 71% of their depth). HSE06's gaps of GaN and AlN are 8% too narrow, and the other hybrids' 5 to 16% too wide. Oxides' gaps may be further off.", "relaxation_energies": "Missed. 20 were too large by 0.17 eV on average (53% of the measured mean), as an offset and not a factor, and the other hybrids' were larger still. In GaN about 0.07 eV of that comes from how the measured ones are defined. Changes within a host were good to 28%, and those over 0.1 eV had the right sign in 96% of pairs. Ten phonon energies were 37% too low, largely as they leave out the ions beyond the cell.", "light": "Missed. All 16 energies were too low, by 0.45 eV on average (17%; DD-r²SCAN's missed by 12% and HISS's by 11%) and by up to 1.3 in ZnO, though changes over 0.2 eV within a host all had the right sign. Ten widths in GaN were within 11% on average, but their order was unreliable.", "cross_sections": "Missed badly. 30 of 44 got a value. The 16 that release under three times their relaxation energy were off by a median factor of 10, and by up to 10⁵. The other 14 were off by a median factor of about 6,000, and by up to 10¹⁰ or more, nearly all too low, as were all 7 at attractive centres.", "barriers": "Missed. The cross-sections' own had a value for only 11, which missed by 0.02 eV on average, or as much as their size. Of the 16 classical barriers on the curves, 8 were under 0.1 eV, and the rest were 0.12 to 2.3 eV. So a high barrier or a small cross-section here doesn't show that the real capture is slow."}, "known_error": "A random sample, of 69 levels of 25 defects, was repeated in HSE06 in a cell about twice as large, at one k-point. In gaps over 2 eV the levels moved by 0.3% of the gap on average, the relaxation energies by 1.5% of their mean and the barriers by 5% of theirs. In narrower gaps those were 1.3%, 7% and 27%, the last mostly in a few cases. Cross-sections typically moved under twofold, but at worst by over 10⁵ (in Ge). By the later, fuller set of those repeats, about one in nine distances between the minima, and one in seven Huang–Rhys factors, moved by 10% or more. Searching 26 crossings in all coordinates changed their barriers by about 20% of their mean, and lowered 5 by over 0.1 eV. In a small cell, VASP's HSE06 repeated 172 sums of the two relaxation energies to 0.3% of their mean in the wider gaps, and to 0.5% in the narrower. In one more it ended in another electronic state, and was 55% higher. A barrier that rests on an extended curve is rough. Searching 47 defects again, with three times the random moves, found a state that was over 0.1 eV lower at 5 of their 154 stable charges (3%), all in oxides.", "definitions": "Q is the mass-weighted distance along the straight line from the higher charge's minimum (x = 0) to the lower's (x = 1). A charge's relaxation energy is its energy at the other's structure above its own minimum. Its phonon energy is from the cell's curvature along Q about that minimum, and its Huang–Rhys factor counts the phonons in its relaxation. A barrier on the curves is the least classical energy at which the two states meet, with the carrier at its band's edge. Tunnelling or a crossing off the line can make a real activation energy far lower, and a repulsive centre's field adds to it. Marcus's is (released − λ)²/4λ, for the mean relaxation energy λ, where the two are within twofold. A capture is inverted if it releases more than the final charge's relaxation energy. Light's energies are vertical ones, between the level and that band's edge. They're given where they lie in the gap and both charges keep the carrier on the defect, and don't show that it glows. A width is at half height, for a Gaussian. It takes one vibration along the line for all those in the cell, and so is narrower than they would give wherever soft and stiff ones both take part. A cross-section is for direct capture by many phonons alone, into one final structure, and is the coefficient over √(3kT/m), with the density-of-states mass. It leaves out capture through excited or hydrogen-like states, other vibrations, Auger capture and light, so a real one can be far larger. The carrier is taken to be in its band, though many oxides trap holes by themselves. A host's atom between the sites, with an empty site beside it, has sometimes just swung aside by about 1 Å, with its bonds whole. A small v is a vacancy.", "notes_with_values_in_HSE06_unless_they_name_another_method": ["Some of these results are doubtful; see the notes after them."], "band_gap_eV": {"HSE06": 2.26, "DD-r²SCAN": 2.35, "HISS": 2.54, "r²SCAN": 1.85}, "level_above_valence_band_eV": {"HSE06": 0.23, "DD-r²SCAN": 0.27, "HISS": 0.32, "r²SCAN": 0.09}, "distance_between_the_minima_u½Å": {"HSE06": 1.99, "DD-r²SCAN": 1.87, "HISS": 2.09, "r²SCAN": 1.59}, "longest_move_of_an_atom_Å": {"HSE06": 0.11, "DD-r²SCAN": 0.1, "HISS": 0.11, "r²SCAN": 0.09}, "part_of_each_relaxation_energy_from_ions_beyond_the_cell_eV": 0.02, "states": [{"charge": 1, "net_spin_μB": 2, "structure_in_HSE06": "One Sn lies on a 4-fold site of P, with 4 Ga at 2.53 to 2.65 Å.", "relaxation_is_a_rough_one_from_an_extended_curve_in": "r²SCAN", "relaxation_energy_eV": {"HSE06": 0.18, "DD-r²SCAN": 0.16, "HISS": 0.23, "r²SCAN": 0.12}, "phonon_energy_meV": {"HSE06": 18, "DD-r²SCAN": 18, "HISS": 19, "r²SCAN": 18}, "Huang_Rhys_factor": {"HSE06": 9.1, "DD-r²SCAN": 8.1, "HISS": 11.0, "r²SCAN": 5.8}}, {"charge": 0, "net_spin_μB": 1, "structure_in_HSE06": "One Sn lies on a 4-fold site of P, with 4 Ga at 2.52 to 2.67 Å.", "relaxation_energy_eV": {"HSE06": 0.24, "DD-r²SCAN": 0.22, "HISS": 0.29, "r²SCAN": 0.16}, "phonon_energy_meV": {"HSE06": 22, "DD-r²SCAN": 22, "HISS": 24, "r²SCAN": 22}, "Huang_Rhys_factor": {"HSE06": 10.0, "DD-r²SCAN": 9.2, "HISS": 12.0, "r²SCAN": 6.7}}], "electron_capture": {"reaction": "Sn_P(+1) + e⁻ → Sn_P(0)", "centre": "attractive", "energy_released_eV": {"HSE06": 2.02, "DD-r²SCAN": 2.08, "HISS": 2.22, "r²SCAN": 1.76}, "barrier_rests_on_an_extended_curve_in": "HSE06, DD-r²SCAN, HISS and r²SCAN", "barrier_on_the_curves_eV": {"HSE06": "over 2.5", "DD-r²SCAN": "over 2.5", "r²SCAN": "over 2.5"}, "Marcus's_barrier_eV": {"HSE06": "over 2.5", "DD-r²SCAN": "over 2.5", "HISS": "over 2.5", "r²SCAN": "over 2.5"}, "emitted_light_eV": {"HSE06": 1.79, "DD-r²SCAN": 1.86, "HISS": 1.93, "r²SCAN": 1.6}, "its_width_at_0_K_eV": {"DD-r²SCAN": 0.18, "HISS": 0.2, "r²SCAN": 0.16}, "absorbed_light_that_frees_the_carrier_eV": {"HSE06": 2.2, "DD-r²SCAN": 2.25, "HISS": 2.45}, "doubts_on_the_cross_section": "In HSE06 the capture releases over three times its relaxation energy, where one vibration gives far too little, and other routes usually take over. An attractive centre often captures much faster through its hydrogen-like states.", "direct_multiphonon_cross_section_at_300_K_cm²": {"HSE06": "under 1e-24", "DD-r²SCAN": "under 1e-24", "HISS": "under 1e-24", "r²SCAN": "under 1e-24"}, "in_HSE06": {"coupling_eV_per_u½Å": 0.0022, "coupling_taken_at": "Sn_P(0)", "Sommerfeld_factor_at_300_K": 7.9}}, "hole_capture": {"reaction": "Sn_P(0) + h⁺ → Sn_P(+1)", "centre": "neutral", "energy_released_eV": {"HSE06": 0.23, "DD-r²SCAN": 0.27, "HISS": 0.32, "r²SCAN": 0.09}, "barrier_rests_on_an_extended_curve_in": "HSE06, DD-r²SCAN, HISS and r²SCAN", "barrier_on_the_curves_eV": {"HSE06": 0.01, "DD-r²SCAN": 0.03, "HISS": 0.01, "r²SCAN": 0.0}, "Marcus's_barrier_eV": {"HSE06": 0.0, "DD-r²SCAN": 0.01, "HISS": 0.0, "r²SCAN": 0.0}, "emitted_light_eV": {"HSE06": 0.05, "DD-r²SCAN": 0.11, "HISS": 0.09}, "absorbed_light_that_frees_the_carrier_eV": {"HSE06": 0.47, "DD-r²SCAN": 0.49, "HISS": 0.61, "r²SCAN": 0.25}, "no_cross_section": "No usable electron–phonon coupling was obtained."}, "agreement_between_methods": {"the_level_lies": {"in the gap's lower half": "HSE06, DD-r²SCAN, HISS and r²SCAN"}, "the_lower_barrier_on_the_curves_is": {"the hole's": "HSE06, DD-r²SCAN, HISS and r²SCAN"}, "the_electron's_capture_is": {"inverted": "HSE06, DD-r²SCAN, HISS and r²SCAN"}, "the_hole's_capture_is": {"inverted": "HSE06, DD-r²SCAN and HISS", "not inverted": "r²SCAN"}, "range_of_λ_among_the_hybrids_as_percent_of_its_mean": 31}, "atoms_in_HSE06": {"orbital_that_takes_the_carrier": "By Löwdin's projections at x = 0.5 and one k-point, which can make like atoms differ, it has 25% on Sn1 (mostly p), 10% on Ga4 (mostly p), 10% on Ga3 (mostly p), 6% on P2 (mostly p) and 6% on P1 (mostly p), and 11% on the half of the atoms that is furthest from the defect.", "bonds_and_near_distances_that_change_most_Å_from_+1_to_0": ["Ga4–Sn1 2.649 → 2.532", "Ga3–Sn1 2.649 → 2.532", "Ga6–P2 2.378 → 2.338", "Ga5–P1 2.378 → 2.338", "P4–Ga3 2.341 → 2.374", "P3–Ga4 2.342 → 2.374"], "columns": "atom | place at x = 0, in Å from the defect's middle | move to x = 1, in Å | moments at x = 0 and 1, in μB | Bader charges likewise", "nearest_atoms": ["Sn1 | 0.00 0.00 0.00 | -0.06 -0.01 0.01 | 0.55 0.28 | -0.06 -0.13", "Ga1 | 1.46 -1.46 1.46 | 0.01 0.04 -0.04 | 0.01 0.01 | 0.72 0.71", "Ga2 | 1.44 1.57 -1.57 | 0.02 -0.02 0.02 | 0.14 0.17 | 0.75 0.75", "Ga3 | -1.57 -1.44 -1.57 | 0.10 0.03 0.01 | 0.14 0.03 | 0.75 0.71", "Ga4 | -1.57 1.57 1.44 | 0.10 -0.01 -0.03 | 0.14 0.03 | 0.75 0.71", "P1 | -0.02 -2.71 -2.77 | -0.02 -0.04 -0.05 | 0.07 0.00 | -0.94 -0.96", "P2 | -0.02 2.77 2.71 | -0.02 0.05 0.04 | 0.07 0.00 | -0.94 -0.96", "P3 | -2.78 0.02 2.71 | 0.01 0.03 0.00 | 0.07 0.04 | -0.94 -0.95", "P4 | -2.78 -2.71 -0.02 | 0.01 0.01 -0.03 | 0.07 0.04 | -0.94 -0.95", "P5 | 2.72 2.78 -0.02 | 0.00 0.00 0.01 | 0.07 0.05 | -0.94 -0.95", "Ga5 | -1.40 -4.08 -4.14 | 0.00 -0.02 -0.02 | 0.02 0.00 | 0.96 0.97", "Ga6 | -1.40 4.14 4.08 | 0.00 0.02 0.02 | 0.02 0.00 | 0.96 0.97"]}, "curves_in_HSE06": {"columns": "x | Q in u½Å | the cell's energy in eV above its own minimum, of Sn_P(+1) | of Sn_P(0). Brackets mark a point that the curve leaves out, as one charge's electrons are changing their state there or before it, and a dash one that wasn't obtained.", "points": ["-4.33 | -8.63 | 2.574 | –", "-3.11 | -6.20 | 1.385 | (2.205)", "-1.99 | -3.97 | 0.587 | (1.133)", "-0.93 | -1.86 | 0.134 | (0.468)", "0.00 | 0.00 | 0.000 | (0.212)", "0.25 | 0.50 | 0.010 | 0.123", "0.50 | 1.00 | 0.039 | 0.056", "0.75 | 1.49 | 0.089 | 0.014", "1.00 | 1.99 | 0.158 | 0.000", "1.79 | 3.56 | (0.487) | 0.152", "2.55 | 5.08 | (1.005) | 0.616", "3.30 | 6.58 | – | 1.411", "4.08 | 8.14 | – | 2.607"]}, "host_crystal": {"primitive_cell_Å": ["2.7260 -2.7260 0.0000", "-2.7260 0.0000 -2.7260", "2.7260 2.7260 0.0000"], "supercell_matrix": [[-3, -6, -3], [-3, 0, 3], [-3, 0, -3]], "nearest_image_Å": 16.4, "means_over_directions_in_r²SCAN": {"optical_permittivity": 9.38, "static_permittivity": 11.4, "mean_longitudinal_optical_phonon_meV": 49}, "masses_of_one_band_and_valley_in_HSE06": {"electron": {"density_of_states": 0.38, "harmonic_mean": 0.3}, "hole": {"density_of_states": 0.66, "harmonic_mean": 0.23}}}, "notes_on_the_results": {"notes_with_values_in_HSE06_unless_they_name_another_method": ["In the search for starts Sn_P(+1) had another spin within 0.1 eV, so its spin is undecided.", "In HSE06 the carrier changes its orbital on the defect between the minima. The curves keep to one orbital, so barriers beyond that change are less sure.", "In this host bonds that should be equal can come out slightly unequal. "]}, "run_times": ["HSE06 relaxation and search for lower electronic states in our DFT code, 3 runs (216 atoms): 32 to 44 s each on one H100.", "HSE06 in our DFT code: both charges' relaxations, the points of both curves, and the searches for lower electronic states (216 atoms): 419 s on one H100.", "HSE06 relaxation of the perfect supercell, and band edges in the primitive cell, in our DFT code (216 atoms): 12 s on one H100.", "HSE06 electron–phonon couplings with the band edges in our DFT code (216 atoms): 311 s on one H100.", "DD-r²SCAN in our DFT code: both charges' relaxations, the points of both curves, and the searches for lower electronic states (216 atoms): 430 s on one H100.", "DD-r²SCAN relaxation of the perfect supercell, and band edges in the primitive cell, in our DFT code (216 atoms): 23 s on one H200.", "HISS in our DFT code: both charges' relaxations, the points of both curves, and the searches for lower electronic states (216 atoms): 433 s on one H100.", "HISS relaxation of the perfect supercell, and band edges in the primitive cell, in our DFT code (216 atoms): 26 s on one H100.", "r²SCAN in our DFT code: both charges' relaxations, the points of both curves, and the searches for lower electronic states (216 atoms): 2,415 s on 32 vCPUs (AMD EPYC 9755).", "r²SCAN relaxation of the perfect supercell, and band edges in the primitive cell, in our DFT code (216 atoms): 112 s on 32 vCPUs (Intel Xeon)."]}